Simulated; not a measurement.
{"formula": "BaMnBiF", "space_group": "P4/nmm", "property": "lattice thermal conductivity", "of": {"temperature_K": 600}, "method": {"name": "the phonons' Boltzmann equation with three-phonon, four-phonon and isotope scattering but none by spins, and wave-like tunnelling between branches, on forces from r²SCAN+rVV10", "program": "The DFT code, phono3py 4.13 and FourPhonon 1.3, with our own scripts for the force constants", "known_error": "In our tests near 300 K, some in PBEsol, crystals that were too anharmonic for this method or had imaginary modes came out at 0.3 to 4 times the measured value."}, "notes": ["The crystal is taken as perfectly ordered, and any mixing of its elements on one kind of site, as in a solid solution, would usually lower the conductivity, and greatly if their masses differ widely.", "The forces are those of the antiferromagnetic state that was calculated, at 0 K. Heat that the spins carry is left out, and so is their scattering of phonons. That scattering would lower the lattice's part, above all where the spins are disordered. In our test at 300 K, MnF₂, MnO and MnTe, and NiO and Fe₂O₃ with a U, came out at 0.7 to 1.4 times their measured conductivities, but Cr₂O₃ at 3.4 times.", "Wavevectors q are in the reciprocal axes of the conventional cell.", "The vibrations are calculated without spin–orbit coupling, which can shift them with such heavy atoms.", "The remaining notes are on the crystal's structure and ground state.", "Without spin–orbit coupling, the gap in r²SCAN+rVV10 of a compound of Pb, Bi or Po can be far wider than the real one, as it is in PbTe and Bi₂Te₃.", "With spin–orbit coupling a gap in r²SCAN+rVV10 is usually too narrow, so it needn't be nearer the real one than the gap without.", "r²SCAN+rVV10 can choose the wrong magnetic order, or give one to a crystal that really has none."], "caution": "Some of these results are doubtful; see the notes after them.", "structure": {"origin_choice": 2, "cell": {"a": 4.526, "c": 9.79}, "sites": [["Ba", "2c", 0.25, 0.25, 0.358], ["Mn", "2a", 0.75, 0.25, 0], ["Bi", "2c", 0.25, 0.25, 0.8259], ["F", "2b", 0.75, 0.25, 0.5]], "relaxed_in": "r²SCAN+rVV10", "starting_structure": "a calculated one from the Open Quantum Materials Database"}, "values": {"conductivity_W_per_m_K": null}, "ground_state": {"method": "r²SCAN+rVV10", "program": "dft", "energy_above_hull_meV_per_atom": 0, "magnetic_order": "antiferromagnetic"}, "notes_on_the_results": {"notes": ["The conductivity isn't settled, since in displacements as large as thermal motion's at 600 K the cubic forces are 31.7% of the harmonic ones, and we trust force constants of the lattice at rest only up to 30%. Its phonons' widths are on average 3.8% of their frequencies. The fitted force constants give no imaginary phonon.", "The solution itself came to 1.92 W/(m K), as a mean over directions. That and the figures below may be far off, and count as no values. In our tests, crystals that were too anharmonic mostly came out at 0.4 to 0.9 times their measured conductivities, but CuI at 4 times. The force constants were fitted to the forces in 48 randomly displaced supercells, with Born charges found by perturbation theory with PBEsol+U, on the crystal as relaxed in that, with a U of 3.9 eV on Mn.", "By direction, the solution came to 2.08 W/(m K) in the plane of a and b, and 1.60 along c.", "The heat capacity is 1.63 MJ/(m³ K). In displacements as large as classical thermal motion's, the cubic forces are 32% of the harmonic ones. The strongest bonds set that figure, which says little of a loosely held atom. Over all the modes, most of which carry little heat, the phonons' widths are on average 3.8% of their frequencies, and would be 2.4% without four-phonon scattering. Four-phonon collisions make 15% of the scattering of those that carry the heat.", "Half of the heat is carried by phonons below 36 cm⁻¹, and nine tenths below 78, in a spectrum that reaches 314. Half is carried by free paths of over 17 nm, in modes that hold 1.6% of the heat capacity. Half is carried by phonons that are faster than 1.7 km/s, and half by those that live longer than 9.6 ps. These medians follow whichever modes still carry the heat, so more scattering can raise them.", "By frequency, in steps of 20 cm⁻¹ from zero, the shares of the heat are 18, 37, 24, 11, 3, 1 and 0%, with 5% above 140. By branch, counted from the lowest at each wavevector, the first 6 carry 26, 21, 24, 5, 7 and 4%, and the other 18 together 12%.", "These are the 8 modes with the largest shares of the heat on this mesh of 1,183 wavevectors, each with its number of equivalent wavevectors, its frequency, speed and lifetime, and their joint share: branch 3 at q = (1/13, 0, 0), ×4, 20 cm⁻¹, 3.5 km/s, 66 ps, 6.0%; branch 1 at q = (1/13, 0, 1/7), ×8, 11 cm⁻¹, 1.6 km/s, 100 ps, 3.4%; branch 2 at q = (1/13, 1/13, 0), ×4, 17 cm⁻¹, 2.1 km/s, 110 ps, 2.9%; branch 3 at q = (1/13, 0, 1/7), ×8, 26 cm⁻¹, 3.4 km/s, 17 ps, 2.4%; branch 3 at q = (0, 0, 1/7), ×2, 13 cm⁻¹, 2.7 km/s, 110 ps, 2.3%; branch 1 at q = (1/13, 0, 0), ×4, 10 cm⁻¹, 1.8 km/s, 72 ps, 1.8%; branch 1 at q = (1/13, 0, 2/7), ×8, 17 cm⁻¹, 1.8 km/s, 54 ps, 1.6%; branch 2 at q = (1/13, 1/13, 1/7), ×8, 20 cm⁻¹, 2.1 km/s, 34 ps, 1.6%. The modes nearest Γ also stand for the longer waves that the mesh misses, so their shares, and those of the lowest frequencies, depend on the mesh.", "It would be 20% higher without four-phonon scattering, the same with one isotope of each element, and 2% lower by relaxation times, which treat every collision as resisting the flow. Tunnelling between modes gives 5% of it, or 0.09 W/(m K), which is left out of the shares of the heat above. Our own correction for the longest sound waves, which phono3py's mesh samples poorly, gives 10% of the conductivity. In grains of 100 nm, whose walls scatter every phonon, it is 1.44 W/(m K), or 75% as much. Of the heat in those grains, tunnelling aside, half is carried below 43 cm⁻¹ and nine tenths below 89, and the lowest three branches carry 64%. With the bulk crystal's tunnelling, the conductivity within such a grain is 1.55 W/(m K) along a, 1.55 along b and 1.21 along c. Tunnelling isn't calculated again for the mean values without four-phonon scattering, with one isotope of each element and in grains, but is held at 0.09 W/(m K).", "By the fitted force constants, the lowest optical mode at Γ is 56 cm⁻¹, moving the atoms mostly perpendicular to c, with 77% of its kinetic energy on Bi and 13% on Mn; and the lowest mode of the waves that double the cell, at Z, is 34 cm⁻¹, moving the atoms mostly perpendicular to c, with 73% of its kinetic energy on Bi and 21% on Mn. Under 40 cm⁻¹ the fit can be off by tens of cm⁻¹, and can hide a weak instability.", "A separate calculation of its harmonic spectrum, by frozen waves, found no imaginary mode at its own wavevectors."]}, "run_times": {"this_property": ["Drawing of randomly displaced supercells: 1 s on 4 vCPUs (AMD EPYC).", "r²SCAN+rVV10 single point, 52 runs (spin-polarised): from 21 s (48 atoms, 6 k-points) to 3.2 min (80 atoms, 18 k-points) on 16 vCPUs, summing to 41 min.", "PBEsol+U single point, 2 runs (16 atoms, spin-polarised): 15 s (32 k-points) and 22 s (98 k-points) on 4 vCPUs (AMD EPYC).", "PBEsol+U relaxation (16 atoms, 32 k-points, spin-polarised, 6 steps): 27 s on 4 vCPUs (AMD EPYC).", "PBEsol+U single point with band energies (16 atoms, 98 k-points, bands at 64 k-points, spin-polarised): 21 s on 16 vCPUs (AMD EPYC).", "PBEsol+U single point with band energies, 5 runs (16 atoms, 98 k-points, spin-polarised): from 20 s (bands at 6 k-points) to 24 s (bands at 9 k-points) on 4 vCPUs (AMD EPYC), summing to 1.9 min.", "PBEsol+U DFPT permittivity and Born charges with their ground state (16 atoms, 50 k-points, 6×6×6 k-mesh for the field's response in a reduced basis, spin-polarised): 4.3 min on 16 vCPUs (AMD EPYC).", "PBEsol+U DFPT permittivity and Born charges with their ground state (16 atoms, 256 k-points, 1,024-point k-mesh for the field's response in a reduced basis, spin-polarised): 6.7 min on 32 vCPUs (AMD EPYC).", "phono3py and FourPhonon, phonon Boltzmann transport with three-phonon scattering and randomly sampled four-phonon processes, after a fit of force constants to given forces (8 atoms, 1,183 three-phonon q-points): 2.4 min on 16 vCPUs (AMD EPYC).", "Together these used 16 vCPU-hours."]}}